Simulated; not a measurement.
{"formula": "CaPdGa4", "space_group": "Cmcm", "property": "orbital make-up of the electronic states", "method": {"name": "r²SCAN, with Löwdin's projections of the states", "program": "our DFT code", "known_error": "In our tests on 61 crystals, our DFT code and VASP agreed within 0.05 eV on a centre and 1 point on a share nine times in ten, but another choice of orbitals often changes a share by 10 to 60% of itself, and typically moves a centre by 0.1 eV, or by 0.3 for an early metal's d and 0.7 for a metal's p."}, "notes": ["Our DFT code projects the states on free atoms' orbitals, made orthogonal by Löwdin's method, and our own script averages over energy, so counts and shares are approximate.", "A shell's centre is the mean energy of the middle 80% of its filled states, over all its element's atoms, and its marks are the means around their 10% and 90% points. Its count includes its share of the bonds, so a formally empty shell has one too.", "Energies are from the Fermi level, and states are counted down to −12 eV, or −17 for Ga 4s and Ga 4p. A shell may have gaps between its marks, so its centre is a mean and needn't be a level. Weight in a distant band can pull a mark far out, and the centre too.", "Densities of states are of both spins, and are converged to about 5%, except beside narrow peaks and in dips. Those at the Fermi level are averaged over about 0.1 eV, so beside a steep edge they take in its tail.", "The rest of the states lies in shells that aren't named, such as most elements' outer s, or in no orbital, as between the atoms. Most metals' empty p shells aren't projected on, so their neighbours' counts and shares take in part of that weight.", "The empty d shell of Ca is projected on for the shares, and not for the counts.", "The d shell of Ca is wide enough to take in part of the neighbours' states, so its weight at the Fermi level can be too high."], "values": {"filled_shells": {"Pd 4d": {"electrons_per_atom": 9.3, "centre_eV": -3.88, "lower_mark_eV": -5.5, "upper_mark_eV": -2.3}, "Ga 4s": {"electrons_per_atom": 1.2, "centre_eV": -6.1, "lower_mark_eV": -9.4, "upper_mark_eV": -1.7}, "Ga 4p": {"electrons_per_atom": 2.2, "centre_eV": -3.23, "lower_mark_eV": -7.8, "upper_mark_eV": -0.6}}, "states_at_the_fermi_level_per_eV_per_atom": 0.3, "mean_states_per_eV_per_atom_in_ranges_from_the_fermi_level": {"−1.5 to 0 eV": 0.42, "−0.3 to 0 eV": 0.34, "0 to 0.3 eV": 0.28, "0 to 1.5 eV": 0.28}, "shares_at_the_fermi_level_percent": {"Ga 4p": 59, "Ca 3d": 15, "Ga 4s": 13, "Pd 4d": 9, "the rest": 4}, "states_at_the_fermi_level_per_eV_per_atom_of_its_element": {"Ca 3d": 0.27, "Pd 4d": 0.17, "Ga 4s": 0.059, "Ga 4p": 0.27}}, "structure": {"cell": {"a": 4.244, "b": 15.487, "c": 6.726}, "sites": [["Ca", "4c", 0, 0.3744, 0.25], ["Pd", "4c", 0, 0.722, 0.25], ["Ga", "4a", 0, 0, 0], ["Ga", "4c", 0, 0.5625, 0.25], ["Ga", "8f", 0, 0.1775, 0.0522]], "relaxed_in": "r²SCAN", "starting_structure": "a calculated one from the Alexandria database"}, "ground_state": {"method": "r²SCAN", "program": "our DFT code", "energy_above_hull_meV_per_atom": 45, "magnetic_order": "none"}, "notes_on_the_results": {"notes": ["Within 1.5 eV of the Fermi level the density of states, per eV and atom and averaged over about 0.1 eV, is highest (0.49) at −1.10 eV. Within 1.5 eV of the Fermi level it is lowest (0.21) at +0.65 eV."]}, "run_times": {"this_property": ["Our DFT code, r²SCAN single point with density of states, 2 runs (12 atoms, 486 k-points, 2,560-point k-mesh for the density of states): 48 to 49 s each on 16 vCPUs (AMD EPYC).", "Of these, the runs added for the analysis of the shells (methods run: r²SCAN) used 13 vCPU-minutes.", "Of these, the runs added for the analysis of the Fermi level (methods run: r²SCAN) used 13 vCPU-minutes.", "A calculation may also rest on runs that weren't added for it."]}}